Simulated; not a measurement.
{"formula": "Lu3CdN", "space_group": "Pm-3m", "property": "plasma frequency and Fermi velocity", "method": {"name": "r²SCAN", "program": "The DFT code and BoltzTraP2 26.3.1", "known_error": "In our tests on 28 metals, its plasma frequencies missed the measured ones by 13% in the median and were mostly too high, most of all in the magnets Fe and FeSn, at 1.7 and 2.6 times the measured."}, "notes": ["BoltzTraP2 interpolated the bands from 1240 irreducible k-points. The sums over the Fermi surface are at 300 K, without spin–orbit coupling. The plasma frequency is Drude's, unscreened. All electrons are taken to have one mean free path λ, which isn't calculated. Correlations that make electrons heavier are left out."], "caution": "Some of these results are doubtful; see the notes after them.", "values": {"plasma_frequency_eV": 0.58, "rms_fermi_velocity_1e5_m_per_s": 1.48, "resistivity_times_mean_free_path_1e-16_ohm_m2": 241}, "structure": {"cell": {"a": 4.67}, "sites": [["Lu", "3c", 0, 0.5, 0.5], ["Cd", "1a", 0, 0, 0], ["N", "1b", 0.5, 0.5, 0.5]], "relaxed_in": "r²SCAN", "starting_structure": "a calculated one, made by putting other elements into a structure from the Materials Project or the Crystallography Open Database and relaxing it with the learned potential PET-OMat"}, "ground_state": {"method": "r²SCAN", "program": "dft", "energy_above_hull_meV_per_atom": 0, "magnetic_order": "none"}, "notes_on_the_results": {"notes": ["On their own k-mesh, these sums have 0.12 states per eV and atom at the Fermi level.", "In this method it has few carriers, whose number rests on a slight overlap of the bands, so these figures are only rough.", "The remaining notes are on the crystal's structure and ground state.", "The ground state's bands, in r²SCAN, touch or overlap only slightly, and that functional can close a real gap."]}, "run_times": {"this_property": ["r²SCAN single point with band energies, 7 runs (5 atoms, 500 k-points): from 16 s to 31 s (both of those: bands at 320 k-points) on 4 vCPUs (Intel Xeon), summing to 2.6 min.", "r²SCAN single point with band energies, 2 runs (5 atoms, 500 k-points): 6 s (bands at 489 k-points) and 14 s (bands at 1,240 k-points) on 16 vCPUs (Intel Xeon).", "BoltzTraP2, band interpolation and Boltzmann transport, 5 runs (5 atoms, 5 bands): from 3 s (85 irreducible k-points) to 21 s (1,240 irreducible k-points) on 4 vCPUs (Intel Xeon), summing to 37 s.", "Together these used 18 vCPU-minutes."]}}